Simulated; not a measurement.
{"formula": "PbSnVCl6", "space_group": "P-31c", "property": "Mössbauer parameters", "of": {"nucleus": "119Sn"}, "method": {"name": "r²SCAN+rVV10", "program": "dft", "known_error": "In our tests its isomer shifts missed 27 measured ones by 0.12 mm/s on average, and its splittings were typically a quarter off, and too large for tin(II)."}, "notes": ["The parameters are for atoms at rest. Velocities are for the γ ray of 23.87 keV. They are calculated without the U, on the structure and in the magnetic order that r²SCAN+U+rVV10 gave. The splitting has the sign of eQVzz, for the excited level's tabulated quadrupole moment Q of −132 mb (Stone, IAEA, INDC(NDS)-0833, 2021).", "The hyperfine field rests on the calculated magnetic order, leaves out its orbital and dipolar parts, and isn't given as a value. At Sb in Pd₂MnSb it was 15% too large (Phys. Rev. C 13, OSTI 7362589).", "The isomer shift is against CaSnO₃ or SnO₂, from the density at the nucleus by a straight line that is fitted to the measured shifts of 27 sites. How well it ranks similar crystals hasn't been tested.", "Spin–orbit coupling is left out, which can move the gradients at and beside Pb and Sn. In our tests it moved some heavy elements' by next to nothing, and Bi's in Bi₂Se₃ by over half.", "The gradients are those of the magnetic state, whose order, uneven filling of the orbitals or slight distortion can give a site a gradient or an asymmetry that the structure's symmetry forbids.", "The remaining notes are on the crystal's structure and ground state.", "In our tests on five chlorides and bromides, the gap in r²SCAN with a U was up to 1.5 eV too narrow.", "With spin–orbit coupling a gap in r²SCAN+U+rVV10 is usually too narrow, so it needn't be nearer the real one than the gap without.", "r²SCAN+U+rVV10 can choose the wrong magnetic order, or give one to a crystal that really has none."], "caution": "The crystal's structure or ground state is in some doubt; see the notes after the results.", "structure": {"cell": {"a": 6.903, "c": 11.846}, "sites": [["Pb", "2c", "1/3", "2/3", 0.25], ["Sn", "2b", 0, 0, 0], ["V", "2d", "2/3", "1/3", 0.25], ["Cl", "12i", 0.0412, 0.3696, 0.6262]], "relaxed_in": "r²SCAN+U+rVV10 (U = 1 eV on V)", "starting_structure": "a calculated one from the Alexandria database"}, "values": {"sites": {"Sn": {"isomer_shift_mm_per_s": 4.36, "quadrupole_splitting_mm_per_s": -0.09, "Vzz_1e21_V_per_m2": 1.03, "asymmetry": 0, "Vzz_axis": "along c", "contact_hyperfine_field_T": null}}}, "ground_state": {"method": "r²SCAN+U+rVV10", "program": "dft", "energy_above_hull_meV_per_atom": 72, "magnetic_order": "ferromagnetic", "kind_of_order_is_decided_in_this_method": false}, "notes_on_the_results": {"notes": ["At Sn the calculation gives a contact hyperfine field of −2.6 T, counted as positive along the crystal's net spin moment.", "By Löwdin's projections, Sn's valence shell holds 1.95 s and 1.27 p electrons, of which the p orbital along the axis of Vzz holds 0.42 electrons, and the two across it 0.43 each on average. These counts move charge from anions to cations, so they compare only between sites with like neighbours, and to about 0.03 electron. In our tests an imbalance of under 0.2 electron followed the gradient poorly. In a few test crystals an s electron was worth about +3.6 mm/s of shift, and a p electron −0.4.", "The remaining notes are on the crystal's structure and ground state.", "The magnetic order is undecided, since the lowest states are too close to rank with confidence.", "The gap depends on the order: in r²SCAN+U+rVV10 and on the same k-points, another state, with opposed spins and no net moment, has a gap that is 0.12 eV wider."]}, "run_times": {"this_property": ["r²SCAN+rVV10 single point (18 atoms, 32 k-points, spin-polarised): 32 s on 4 vCPUs (Intel Xeon).", "r²SCAN+rVV10 single point (18 atoms, 96 k-points, spin-polarised): 14 s on 16 vCPUs (Intel Xeon).", "r²SCAN+rVV10 single point with electric field gradients (18 atoms, 96 k-points, spin-polarised): 15 s on 16 vCPUs (AMD EPYC).", "r²SCAN+rVV10 single point (18 atoms, 96 k-points, spin-polarised): 49 s on 16 vCPUs (Intel Xeon).", "Together these used 23 vCPU-minutes."]}}